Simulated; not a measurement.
{"formula": "Cu2MgSiS4", "space_group": "Pmn2_1", "property": "point defect", "of": {"defect": "Al on Mg's site"}, "method": {"name": "DD-RSH-CAM supercell at one k-point, with the atoms held where r²SCAN left them after a search in PBEsol, and corrected for its size", "program": "VASP 6.6.1, with our DFT code for the band gap and the permittivities, and pydefect 0.10.1 for the correction", "known_error": "Seventeen donors' levels were 0.19 eV from measured ones on average, but the six deeper than 0.1 eV were 0.4 off and the worst 1.7."}, "notes": ["Charges from +1 to −3 were calculated, in a supercell of 64 atoms whose images lie 11.7 Å apart. There, at one mean-value k-point, away from Γ, VASP relaxed 18 defect structures with PBEsol, and then, with r²SCAN, the best at each charge that the defect held. A relaxation stops, often at its first step in the second functional, once it is predicted to gain under 4 meV more in the first or 8 meV in the second, and that gain is counted. One that runs out of steps may have up to 50 meV left. The size correction (after Kumagai and Oba) uses a static permittivity of 7.8 to 8.3 by axis.", "This Al has its usual valence at a charge of +1, so at −3 the last electrons may be trapped on the host's atoms beside it. Only the nearest neighbours are listed, so longer bonds may be left out.", "The remaining notes are on the crystal's structure and ground state.", "r²SCAN puts Cu's and Ag's filled d levels too high, so such a compound's gap is typically 0.6 to 1.1 eV too narrow, and can close."], "caution": "Some of these results are doubtful; see the notes after them.", "values": {"host_band_gap_eV": 3.83, "stable_charges": [1, 0, -1, -3], "transition_levels": [{"charges": "+1/0", "above_valence_band_eV": 2.93, "below_conduction_band_eV": 0.9}, {"charges": "0/-1", "above_valence_band_eV": 3.39, "below_conduction_band_eV": 0.44}, {"charges": "-1/-3", "above_valence_band_eV": 3.68, "below_conduction_band_eV": 0.15}]}, "structure": {"cell": {"a": 7.543, "b": 6.406, "c": 6.17}, "sites": [["Cu", "4b", 0.2479, 0.1766, 0], ["Mg", "2a", 0, 0.3439, 0.4897], ["Si", "2a", 0, 0.678, 0.9919], ["S", "2a", 0, 0.3587, 0.889], ["S", "2a", 0, 0.6953, 0.3389], ["S", "4b", 0.2284, 0.8379, 0.8691]], "relaxed_in": "r²SCAN", "starting_structure": "a measured one from the Crystallography Open Database"}, "ground_state": {"method": "r²SCAN", "program": "our DFT code", "energy_above_hull_meV_per_atom": 2, "magnetic_order": "none"}, "notes_on_the_results": {"notes": ["VASP then ran DD-RSH-CAM on six of the defect's structures and on the perfect cell, with the atoms held. Those are the states that were stable in r²SCAN or might become so, and the hybrid hasn't tested any other charge. The valence-band top is the perfect cell's highest level, moved by r²SCAN's step from its k-point to the true top, and the gap of 3.8 eV is DD-RSH-CAM's by our DFT code. DD-RSH-CAM's share of exact exchange falls from 100% at short range to 17% at long range, which is the inverse of the crystal's electronic permittivity, and is half way between at 0.4 Å. In our tests DD-RSH-CAM gives Cu₂O its measured gap, but makes those of CuCl, CuBr and CuI 0.5 to 0.8 eV too wide.", "As the Fermi level rises through the gap, the defect's charge goes from +1 to 0, then −1, then −3. (+1/0) lies 2.93 eV above the valence-band top and 0.90 eV below the conduction-band bottom. (0/−1) lies 3.39 eV above the valence-band top and 0.44 eV below the conduction-band bottom. (−1/−3) lies 3.68 eV above the valence-band top and 0.15 eV below the conduction-band bottom. It takes more than one electron at once (negative U), and there the charge −2 lies 0.22 eV higher.", "Counting from the valence-band top, the study from r²SCAN's energies, in HSE06's gap of 3.1 eV, has (+1/0) at 2.19 eV; (0/−1) unsettled at 2.80 eV; (−1/−3) at 3.02 eV. That puts (+1/0) 0.87 eV and (−1/−3) 0.05 eV below HSE06's conduction-band bottom. That study's energy at a charge of 0 isn't plain r²SCAN's, whose self-interaction tends to spread a carrier. The trapped electron's energy is taken from its orbital, as calculated in the same structure without that carrier. Not all of that study's levels are settled.", "At a charge of +1, it has 4 S at 2.29 to 2.33 Å, where Mg had 4 S at 2.44 to 2.47 Å. At a charge of 0, with one unpaired electron and 61% of the atoms' spin on one Al and two Si, it has 4 S at 2.32 to 2.35 Å, where Mg had 4 S at 2.44 to 2.47 Å. At a charge of −1, it has 3 S at 2.31 to 2.35 Å, 1 Si at 2.38 Å and 1 Cu at 2.80 Å, where Mg had 4 S at 2.44 to 2.47 Å (of which 1 S is now 3.57 Å away), and lies 1.2 Å off the site. At a charge of −3, it has 3 S at 2.24 to 2.45 Å, 1 Cu at 2.32 Å and 1 Si at 2.73 Å, where Mg had 4 S at 2.44 to 2.47 Å (of which 1 S is now 2.78 Å away), and lies 0.6 Å off the site, and one Cu atom has moved 1.1 Å towards the defect's site.", "With self-interaction taken out, the study in r²SCAN traps an electron 0.87 eV from the conduction-band bottom, at a charge of 0. Methods can differ by half an eV or more on such a carrier, even on one structure.", "That near the conduction-band bottom, and at so high a charge, (−1/−3) may not lie in the gap at all, given the error of the correction for the cell's size."]}, "run_times": {"this_property": ["Our DFT code, r²SCAN DFPT permittivity and Born charges with their ground state (16 atoms, 54 k-points, further k-points of its own for the field's response): 2.8 min on 4 vCPUs (Intel Xeon 6975P-C).", "Our DFT code, RPA@r²SCAN dielectric matrix at one q-point with its ground state (16 atoms, 2 k-points, 1,244 empty bands, 150 eV screening cutoff): 35 s on 16 vCPUs (AMD EPYC).", "Our DFT code, DD-RSH-CAM single point (16 atoms, 36 k-points): 1.8 min on 16 vCPUs (AMD EPYC).", "Our DFT code, DD-RSH-CAM's screened stand-in single point with band energies (16 atoms, 36 k-points, bands at 3 k-points): 2.3 min on 16 vCPUs (AMD EPYC).", "Our DFT code, r²SCAN single point (16 atoms, 36 k-points): 9 s on 4 vCPUs (AMD EPYC).", "Our DFT code, HSE06 single point with band energies (16 atoms, 36 k-points, bands at 3 k-points): 84 s on 16 vCPUs (AMD EPYC).", "Our DFT code, r²SCAN single point with band energies (16 atoms, 64 k-points, bands at 4 k-points): 11 s on 4 vCPUs (AMD EPYC).", "Our DFT code, r²SCAN DFPT Γ-point phonons, permittivity and Born charges with their ground state (16 atoms, 54 k-points, further k-points of its own for the field's response): 63 s on 16 vCPUs (AMD EPYC).", "pydefect, finite-size charge corrections, 29 runs: 2 to 4 s each on 4 vCPUs, summing to 72 s.", "Its runs, timed or not, include those on the perfect crystal, and the semilocal search for the defect's structures."]}}